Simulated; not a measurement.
{"title": "Selective deposition: WOCl₄ [tetrachlorooxotungsten] on a layer of the inhibitor SiMe₃(NMe₂) [(dimethylamino)trimethylsilane] on bare W(110)", "layer": {"each_molecule_binds_by": "SiMe₃(NMe₂) → SiC₅H₁₄N* + ½ H₂", "molecules_in_the_full_cell": 3, "molecules_per_nm2": 2.0, "note": "The layer is taken as given here, whether or not it would form and last at a process's temperature."}, "notation": "A star marks what is bound to the surface, and an inhibitor's group is written as its formula in square brackets.", "series": [{"series": "Selective deposition: WOCl₄ [tetrachlorooxotungsten] on a layer of SiMe₃(NMe₂) [(dimethylamino)trimethylsilane] on each surface", "what_changes": "the surface"}, {"series": "Selective deposition: each precursor on a layer of SiMe₃(NMe₂) [(dimethylamino)trimethylsilane] on bare W(110)", "what_changes": "the precursor"}, {"series": "Selective deposition: WOCl₄ [tetrachlorooxotungsten] on a layer of each inhibitor on bare W(110)", "what_changes": "the inhibitor"}], "method": {"slab": "The slab was cut from the bulk crystal, with 4 atomic layers. The lowest 2 are held at the bulk's places. Its pattern was then repeated in a wider cell. Learned potentials proposed the layer's packing. For this record DFT relaxed all but the 42 held atoms of the slab's 147 (W₈₄Si₃C₁₅H₄₂N₃), in a periodic cell of 12.94 by 12.94 Å at 118° (1.48 nm²) that is 27.5 Å high. Those atoms and that height are the full layer's.", "dft": "Plane-wave PAW DFT, with a cutoff of 540 eV (around which the plane waves fade out), a 2×2 mesh of k-points shifted from Γ by 0.5 and 0.5 of a step, Gaussian smearing of 0.2 eV and a dipole correction. Each gas is one molecule in a box, at the same cutoff. Structures were converged on r²SCAN+rVV10's own forces, to 0.05 eV/Å, or at worst 0.1, unless a doubt says otherwise, by our optimiser, in which a learned potential only chooses the next point. Each energy is then a single point with a search for lower electronic states, magnetic ones included. The values in optB88-vdW and rev-vdW-DF2 are such single points on r²SCAN+rVV10's structures, and not those methods' own minima or saddles. The values on a finer k-mesh are single points on the same structures.", "search": "The structures were proposed by the potential PET-MAD (PET-MAD-S 1.6, learned from r²SCAN without spin), with D3(BJ) added. For binding, the whole precursor was dropped on the layer from up to 32 starts, and the lowest were briefly annealed with the layer. A reaction's own start counts as bound too, unless the potential's way in to it has a hump that would hinder it. A lower start behind such a hump is noted, or listed as a reaction if it binds by over 1.8 eV. Each search's energies count from the lowest, in DFT, of a few forms of the layer alone, among them any lower one that it had itself made. These reactions were searched, unless a note says otherwise: the sort that is fastest on the clean face and up to two others, at the roomiest places that the layer leaves, and the likeliest of a few sorts of attack on the inhibitor. For each, the precursor was lowered into the layer from up to 32 starts, held with its bonds half made, and annealed. The lowest structures were climbed to saddles, or scanned along those bonds. Where the top was low, the precursor was also drawn back out by stages, to look for a higher point on its way in. DFT then converged the best path's top and its products, but didn't follow the path between them. A saddle has a negative curvature in DFT along the reacting bonds, and may have soft unstable motions besides. Where none was reached, the top is a structure that springs held, without the springs' energy, which can lie above or below the true saddle. Where the way in has a top too, the values are for the one whose free energy at 500 K is estimated to be higher, and each rate takes whichever is higher by its own method and temperature. A second learned potential also annealed some of the best structures, and its structure is used where DFT found that clearly lower. A lower pose or path, or another reaction altogether, may exist.", "warnings": "The optimiser's points go through the program's interface for dynamics, which can warn of a trajectory's energy whenever the search jumps to an unrelated structure. A real change of electronic state at a given structure shows against its single point, and is then listed as a doubt.", "states": "All of these are r²SCAN+rVV10's, unless a key names another method. An atom's number is its place in the cell, and a bonded neighbour is any atom within about 1.3 times the sum of the covalent radii, which at a saddle can be a mere contact. Energies count from the surface before the step, with any arriving gas far away. Atoms' moments are Hirshfeld's. The dipole is the whole cell's, and is positive where its positive end is on top. The room above a site is the mean distance to the inhibitors' nearest heavy atom from points 1.5, 3 and 4.5 Å above it, each counted up to 6 Å. Positions are those of the precursor and the atoms that hold it, with the vacuum along +z.", "rates": "Rates are by transition-state theory, from each named method's energies on r²SCAN+rVV10's structures, with a value for each temperature. The spread is the range of the methods' logarithms. rev-vdW-DF2 and optB88-vdW are close kin, so their agreement shows little. Gases are ideal, with their translation, rigid rotation, symmetry number and spin. Vibrations from the clean face are r²SCAN+rVV10's harmonic ones for the same sort of state without the inhibitor, so they leave out any entropy that crowding takes. Estimated vibrations come from a rule of ours, which turns a gas's rigid motions into soft vibrations and is fitted to calculated ones, so their prefactors are only typical ones. On 919 calculated states, most of them outside that fit, it misses the free energy's thermal part by 12% on average (about 13-fold in a rate at 280 °C), and by far more with bulky ligands, so it's shifted to match a like calculated state where there is one. Every site is taken to cover 0.2 nm², to match the calculated one, to ignore its neighbours and to trap each molecule that strikes it while it's empty. Desorption follows from that by detailed balance. “At once” marks a constant over kT/h, about 10¹³ s⁻¹, where this theory fails and no spread is given. A reaction's rate is how fast an unreacted site is converted for good, if that were its only reaction. A product can fall back until its by-product leaves, or until a further step uses it up, which is assumed to take a second. Only the time that a site spends unreacted is counted, so a rate can exceed that step's. A reaction with no barrier, whose product lies below the bound molecule, is taken straight from the gas, with no wait as that molecule, so its rate is an upper limit. The rate includes the wait for a molecule, so it can't exceed the collisions, and methods that all reach that limit may still differ on the barrier. Tunnelling, other conformers and a weakly bound molecule's free gliding are left out, so the spread isn't the whole error. These are single steps on an ideal face, and not rates of growth."}, "known_errors": ["This method's transition states missed our check against measurements: r²SCAN+rVV10 put 18 of 19, mostly of small molecules on silicon and metals, lower against the gas than experiments do, and was off by 0.38 eV on average (76% of their mean size, or 3.7 decades in a rate at 250 °C), and rev-vdW-DF2 by 0.30 eV (59%). A second check judged r²SCAN+rVV10's mean errors by pass marks that we fixed beforehand. Its measurements are mostly of small molecules, and its desorptions mostly of weakly bound ones, near 200 K. The 55 free-energy barriers to desorption from metals were 22% off, mostly too high, which passes, but is no better than guessing one value for all (rev-vdW-DF2 was 30% off, mostly too low, and misses). Without Au and Ag r²SCAN+rVV10's error is 32%, which would miss. The 31 on bare oxides and graphite were 18% off, which passes (rev-vdW-DF2 was 29% off, and misses). The 20 prefactors of desorption were 1.5 decades off, mostly too high, which only just passes, but is no better than guessing one value for all. The 16 free-energy barriers to a first reaction on metals were 26% off, mostly too low, which misses (rev-vdW-DF2 was 26% off, mostly too low, and misses). The 14 free-energy barriers to a layer's decomposition on metals were 51% off, mostly too high, which misses, and is no better than guessing one value for all (rev-vdW-DF2 was 50% off, and misses). The worst was four times too high, in a perfect layer that left its fragments no free site, and 3 more layers gave no value. The 10 chances that a precursor reacts at a collision were 4.2 decades off, too high in 8, which misses, and is no better than guessing one value for all (rev-vdW-DF2 was 4.0 decades off, too high in 8, and misses). About half of those references are our estimates from the dose that saturates a face, whereas the calculation is for its best site. The 12 chances that H₂ or CH₄ reacts at a collision with a metal were 1.6 decades off, too high in 12, which passes (rev-vdW-DF2 was 1.0 decades off, too high in 10, and passes). The 43 full layers' densities were 27% off, which misses. On metals the outcome was right for 42 of 43 molecules that react on heating, and 18 of 27 that leave whole, which misses. Another 5 of its slowest cases hadn't ended. No rate was checked for a precursor of Mo, Ru or Hf, on a native oxide, or for any precursor on a layer.", "The layer is one packing in a small periodic cell, on an ideal slab, and a missing molecule repeats in every cell. A real layer has a range of gaps, and boundaries and dirt, and can spread aside to make room. A co-reactant can also change it, as by hydrolysing a silane's remaining ligands. So these numbers don't say whether a real film grows. No barrier in a layer has been checked against a measurement.", "Forty cases on layers were searched again, from another seed and with twice the effort. In r²SCAN+rVV10, 76 bound states moved by 0.06 eV on average (5% of the binding), and three were lower by 0.2 to 0.9 eV. 126 reactions' tops moved by 0.15 eV (13% of their mean distance from the gas's level): 12 were lower by 0.2 to 1.3 eV, and 14 higher by 0.2 to 1.0. So the fastest rate at 250 °C moved over a hundredfold on 17 of 75 faces. Both searches share their potentials and their rules for sites, and can miss the same path.", "Outside the rates, energies are electronic ones, extrapolated to no smearing, with no zero-point, thermal or entropy terms and no spin–orbit coupling. They hold for this slab and coverage, and the slab's size wasn't varied for this case.", "These are calculated steps on ideal slabs, and no forecast of whether or where a film grows, even where the methods agree. A rule that we built on such steps called 22 of 50 published cases of selective deposition rightly (44%), where always saying “no selectivity” gets 25."], "on_the_layer_with_one_molecule_missing": {"the_layer_alone": {"room_above_the_roomiest_site_Å": 4.3, "work_function_eV": 3.26, "dipole_e_Å": 1.46}, "binding": {"value": {"quantity": "adsorption energy of the whole precursor, which is negative where it binds", "eV": {"r²SCAN+rVV10": -4.8, "optB88-vdW": -4.18, "rev-vdW-DF2": -4.17, "r²SCAN+rVV10 on a finer k-mesh": -4.81}, "agreement": "The slab's 3 methods with dispersion agree on the sign, and span 0.63 eV, or 13% of r²SCAN+rVV10's value."}, "held_by": "bonding of its W to the face's W, bonding of its O to the face's W and bonding of its Cl to the face's W", "shortest_distances_Å": {"its O to the face's W": 2.01, "its W to the face's W": 2.58}, "height_of_its_W_above_the_undisturbed_layer's_highest_heavy_atom_Å": -2.6, "bader_charge_of_the_bound_molecule_e": -2.3}, "reactions": [{"sort": "scission of its W–Cl bond", "equation": "WOCl₄ → WOCl₃* + Cl*", "outcome": "The learned potential found no barrier to the change of bonds, and DFT didn't test that.", "values": [{"quantity": "reaction energy with all the products on the surface, from the layer and the gas apart", "eV": {"r²SCAN+rVV10": -6.69, "optB88-vdW": -6.12, "rev-vdW-DF2": -6.09, "r²SCAN+rVV10 on a finer k-mesh": -6.62}, "agreement": "The slab's 3 methods with dispersion agree on the sign, and span 0.60 eV, or 9% of r²SCAN+rVV10's value."}], "states": [{"state": "the products on the surface", "energy_eV": -6.69, "lengths_Å": {"W127–Cl130": 4.6, "Cl130–W84": 3.87}, "height_of_its_W_above_the_undisturbed_layer's_highest_heavy_atom_Å": -2.6, "bonded_neighbours_Å": {"W84": "11 W at 2.58 to 3.25", "W127": "O128 1.87, Cl129 2.33, Cl131 2.42, Cl132 2.44, W84 2.58, W81 2.86, W64 3.09, W80 3.14", "Cl130": "W83 2.50, W67 2.51, W66 2.65"}, "bader_charges_e": {"W84": 0.04, "W127": 1.36, "Cl130": -0.66}, "work_function_eV": 3.62, "dipole_e_Å": 1.17}], "positions_Å": {"the products on the surface": "W64 2.34 3.81 12.73; W66 5.41 -3.29 12.67; W67 5.25 -0.50 12.66; W80 0.05 0.01 12.70; W81 -0.26 2.76 12.78; W83 2.69 -1.67 12.60; W84 2.54 1.10 12.66; W127 1.42 1.79 14.88; O128 -0.19 2.72 14.75; Cl129 2.81 0.93 16.55; Cl130 4.25 -1.82 14.54; Cl131 2.50 3.93 15.23; Cl132 0.04 -0.19 15.22"}}, {"sort": "the reaction of a pose as DFT relaxed it", "equation": "WOCl₄ → its products* (W–Cl parted)", "outcome": "A pose that the learned potential had reached from the gas, with springs keeping the precursor whole, reacted as DFT relaxed it. No barrier before that pose was searched for.", "values": [{"quantity": "reaction energy with all the products on the surface, from the layer and the gas apart", "eV": {"r²SCAN+rVV10": -6.1, "optB88-vdW": -5.43, "rev-vdW-DF2": -5.44, "r²SCAN+rVV10 on a finer k-mesh": -6.11}, "agreement": "The slab's 3 methods with dispersion agree on the sign, and span 0.67 eV, or 11% of r²SCAN+rVV10's value."}], "states": [{"state": "the products on the surface", "energy_eV": -6.1, "height_of_its_W_above_the_undisturbed_layer's_highest_heavy_atom_Å": -2.6, "bonded_neighbours_Å": {"W127": "O128 1.83, Cl130 2.32, Cl131 2.38, Cl132 2.89, W84 2.58, W64 2.68, W68 2.89"}, "bader_charges_e": {"W127": 1.3}, "work_function_eV": 3.55, "dipole_e_Å": 1.22}]}], "not_searched": ["No further reaction was searched, since in the learned potential the precursor reacts freely with the face itself."], "note_on_the_rates": "The bound precursor hardly leaves at these temperatures, so its metal is taken up however slowly it then reacts.", "rates": {"celsius": [250, 400, 550], "gas_pressure_Pa": 10, "log10_collisions_with_a_site_per_second": [4.1, 4.0, 4.0], "the_whole_molecule": {"vibrations": "estimated", "entropy_of_adsorption_J_per_mol_K_at_400_C_and_1_bar": -190, "desorption": {"log10_prefactor_per_second_at_400_C": 17.7, "arrhenius_activation_energy_eV_at_400_C": {"r²SCAN+rVV10": 4.67, "rev-vdW-DF2": 4.04, "optB88-vdW": 4.05}, "log10_rate_constant_per_second": {"r²SCAN+rVV10": [-27.3, -17.2, -10.9], "rev-vdW-DF2": [-21.3, -12.5, -7.1], "optB88-vdW": [-21.4, -12.6, -7.1], "spread": [6.0, 4.7, 3.8]}}, "log10_share_of_sites_taken_if_it_did_not_react": {"r²SCAN+rVV10": [0.0, 0.0, 0.0], "rev-vdW-DF2": [0.0, 0.0, 0.0], "optB88-vdW": [0.0, 0.0, 0.0], "spread": [0.0, 0.0, 0.0]}}, "reactions": [{"equation": "WOCl₄ → WOCl₃* + Cl*", "note": "No barrier was found on the path to its product, so its rate is an upper limit.", "vibrations": "from the clean face and estimated", "log10_chance_that_a_colliding_molecule_reacts_before_it_leaves": {"r²SCAN+rVV10": [0.0, 0.0, 0.0], "rev-vdW-DF2": [0.0, 0.0, 0.0], "optB88-vdW": [0.0, 0.0, 0.0], "spread": [0.0, 0.0, 0.0]}, "log10_rate_per_site_per_second_if_it_were_the_only_reaction": {"r²SCAN+rVV10": [4.1, 4.0, 4.0], "rev-vdW-DF2": [4.1, 4.0, 4.0], "optB88-vdW": [4.1, 4.0, 4.0], "spread": [0.0, 0.0, 0.0]}}, {"equation": "WOCl₄ → its products* (W–Cl parted)", "note": "No barrier was found on the path to its product, so its rate is an upper limit.", "vibrations": "estimated", "log10_rate_per_site_per_second_if_it_were_the_only_reaction": {"r²SCAN+rVV10": [4.1, 4.0, 4.0], "rev-vdW-DF2": [4.1, 4.0, 4.0], "optB88-vdW": [4.1, 4.0, 4.0], "spread": [0.0, 0.0, 0.0]}}]}}, "run_times": ["annealing of the layer with the learned potential PET-MAD and D3(BJ), 2 runs (126 to 147 atoms): 424 to 437 s each on 16 vCPUs (AMD EPYC).", "search for the precursor's poses on the layer with the learned potential PET-MAD and D3(BJ), 2 runs (132 to 153 atoms): 559 to 854 s each on 16 vCPUs (Intel Xeon).", "search for the precursor's reaction in the layer with the learned potential PET-MAD and D3(BJ), 2 runs (132 to 153 atoms): 1,478 to 2,284 s each on 16 vCPUs (Intel Xeon).", "r²SCAN+rVV10 relaxation of a molecule in the DFT code, with the learned potential PET-MAD choosing the steps (6 atoms): 22 s on 8 vCPUs (AMD EPYC).", "r²SCAN+rVV10 single point of a molecule in the DFT code, with a search for lower electronic states, 2 runs (6 atoms): 31 to 41 s each on 8 vCPUs (AMD EPYC).", "r²SCAN+rVV10 relaxation, with the learned potential PET-MAD choosing the steps, 8 runs (126 to 153 atoms): 66 to 2,645 s each on 16 vCPUs (AMD EPYC, Intel Xeon).", "anneals by molecular dynamics, and relaxations with a learned potential, and not DFT, 4 runs (132 to 153 atoms): 148 to 172 s each on one shared H100.", "r²SCAN+rVV10 single point, with a search for lower electronic states, 8 runs (126 to 153 atoms): 700 to 2,745 s each on 16 vCPUs (AMD EPYC, Intel Xeon).", "r²SCAN+rVV10 relaxation, with the learned potential PET-MAD choosing the steps (153 atoms): 1,669 s on 32 vCPUs (Intel Xeon).", "r²SCAN+rVV10 single point, with a search for lower electronic states, 8 runs (126 to 153 atoms): 428 to 1,560 s each on 32 vCPUs (AMD EPYC, Intel Xeon).", "r²SCAN+rVV10 search for a saddle in the DFT code, with the learned potential PET-MAD choosing the steps (153 atoms): 882 s on 16 vCPUs (Intel Xeon).", "r²SCAN+rVV10 search for a saddle in the DFT code, with the learned potential PET-MAD choosing the steps (153 atoms): 5,309 s on 32 vCPUs (Intel Xeon).", "rev-vdW-DF2 single point, with a search for lower electronic states, 6 runs (126 to 153 atoms): 517 to 1,648 s each on 16 vCPUs (AMD EPYC, Intel Xeon).", "optB88-vdW single point, with a search for lower electronic states, 6 runs (126 to 153 atoms): 393 to 1,776 s each on 16 vCPUs (AMD EPYC, Intel Xeon).", "rev-vdW-DF2 single point of a molecule in the DFT code, with a search for lower electronic states (6 atoms): 42 s on 8 vCPUs (Intel Xeon).", "optB88-vdW single point of a molecule in the DFT code, with a search for lower electronic states (6 atoms): 40 s on 8 vCPUs (Intel Xeon).", "rev-vdW-DF2 single point, with a search for lower electronic states, 2 runs (153 atoms): 457 to 725 s each on 32 vCPUs (Intel Xeon).", "optB88-vdW single point, with a search for lower electronic states, 2 runs (153 atoms): 267 to 280 s each on 32 vCPUs (AMD EPYC, Intel Xeon).", "r²SCAN+rVV10 single point, with a search for lower electronic states, 2 runs (153 atoms): 1,420 to 2,060 s each on 60 vCPUs (Intel Xeon)."]}